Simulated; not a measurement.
{"formula": "Cu2WS4", "space_group": "I-42m", "property": "point defect", "of": {"defect": "Cl on S's site"}, "method": {"name": "r²SCAN+rVV10 supercell at one k-point, searched from several starting structures in PBEsol, corrected for its size, and set against HSE06's band edges", "program": "VASP 6.6.1, with our DFT code for the band edges and the permittivity, and pydefect 0.10.1 for the correction"}, "notes": ["Charges from +1 to −1 were calculated, in a supercell of 56 atoms whose images lie 10.8 Å apart. There, at one mean-value k-point, away from Γ, VASP relaxed eleven defect structures with PBEsol, and then, with r²SCAN+rVV10, the best at each charge that the defect held. A relaxation stops, often at its first step in the second functional, once it is predicted to gain under 4 meV more in the first or 8 meV in the second, and that gain is counted. One that runs out of steps may have up to 50 meV left. The size correction (after Kumagai and Oba) uses a static permittivity of 5.0 to 7.5 by axis.", "Cl₂ is taken as no richer than at 1000 K and 1 bar, and all else is at 0 K.", "The remaining notes are on the crystal's structure and ground state.", "r²SCAN+rVV10 puts Cu's and Ag's filled d levels too high, so such a compound's gap is typically 0.6 to 1.1 eV too narrow, and can close."], "caution": "Some of these results are doubtful; see the notes after them.", "structure": {"cell": {"a": 5.393, "c": 10.119}, "sites": [["Cu", "4c", 0, 0.5, 0], ["W", "2a", 0, 0, 0], ["S", "8i", 0.239, 0.239, 0.1274]], "relaxed_in": "r²SCAN+rVV10", "starting_structure": "a measured one from the Crystallography Open Database"}, "values": {"host_band_gap_eV": 2.33, "stable_charges": [1, 0, -1], "transition_levels": [{"charges": "+1/0", "above_valence_band_eV": 1.34, "below_conduction_band_eV": 0.99}, {"charges": "0/-1", "above_valence_band_eV": 2.3, "below_conduction_band_eV": 0.03}], "formation_energy_with_fermi_level_at_valence_band_top_eV": {"+1": 0.28, "0": 1.62, "-1": 3.93}, "formation_energy_with_fermi_level_in_mid_gap_eV": 1.45, "growth_for_these_energies": {"favours_the_defect": "most", "chemical_potentials_from_elements_at_0_K_eV": {"Cl": -1.2, "S": -0.41}, "in_equilibrium_with": ["the phases into which the crystal would decompose, in its place", "Cl₂ gas at 1000 K and 1 bar", "solid CuS from our own calculations", "solid Cu₃S₂ (structure by analogy)"]}, "unpaired_electrons": {"+1": 0, "0": 1, "-1": 0}, "capture_of_a_carrier": {"charge_before": 0, "captures": "hole", "zero_phonon_line_eV": 1.34, "relaxation_energy_eV": 0.21, "mean_phonon_energy_meV": 30, "huang_rhys_factor": 7.1, "classical_barrier_to_nonradiative_capture_eV": 1.52, "emission_peak_if_radiative_eV": 1.13, "emission_width_at_300_K_eV": 0.26}}, "ground_state": {"method": "r²SCAN+rVV10", "program": "our DFT code", "energy_above_hull_meV_per_atom": 39, "magnetic_order": "none"}, "repeats": [{"of": "the study of a defect", "report": ["With r²SCAN+rVV10, our DFT code recomputed the charge states that are stable or nearly so, on VASP's structures, with its own PAW files and elemental energies. The conditions of growth, the permittivity and HSE06's shift of the band edges weren't recomputed. Our DFT code's orbitals weren't examined, so VASP's runs decide which states count, and which of them move with a band edge. VASP's values are in brackets. Counting from the valence-band top, it has (+1/0) at 1.35 eV (1.34 eV); (0/−1) at 2.30 eV (2.30 eV). The defect's formation energy in mid-gap is 1.41 eV (1.45 eV), and its emission peaks at 1.15 eV (1.13 eV). The band is 0.26 eV wide (0.26 eV) at 300 K, but that keeps the phonons' energy from VASP's forces. The light is that of the transition that was picked from VASP's levels, and its relaxation is 0.21 eV (0.21 eV)."], "run_times": {"this_calculation": ["Our DFT code, r²SCAN+rVV10 single point, 5 runs (56 atoms, 1 k-point): from 17 s (charged cell) to 32 s (spin-polarised) on 4 vCPUs (AMD EPYC), summing to 1.8 min.", "pydefect, finite-size charge corrections, 3 runs: 2 s each on 4 vCPUs (AMD EPYC), summing to 6 s.", "Our DFT code, r²SCAN+rVV10 single point with band energies, 2 runs (7 atoms, 147 k-points): 7 s (bands at 4 k-points) and 9 s (bands at 26 k-points) on 4 vCPUs (AMD EPYC).", "Together these used 8.6 vCPU-minutes."]}}], "notes_on_the_results": {"notes": ["Aligned by the mean electrostatic potential, HSE06's valence-band top lies 0.50 eV below r²SCAN+rVV10's, and its conduction-band bottom 0.23 eV above r²SCAN+rVV10's, whose gap is 1.60 eV with the supercell's settings. These values leave out spin–orbit coupling, which narrows the ground state's gap by 0.02 eV. Unless it is said below, a deep level stays put while those edges move, so its depth changes by that edge's shift.", "At a charge of +1, it has 1 W at 2.28 Å and 2 Cu at 2.52 Å, where S had 1 W at 2.23 Å and 2 Cu at 2.30 Å. At a charge of 0, with one unpaired electron and 66% of the atoms' spin on one W, it has 1 W at 2.34 Å and 1 Cu at 2.39 Å, where S had 1 W at 2.23 Å and 2 Cu at 2.30 Å (of which 1 Cu is now 2.95 Å away), and lies 0.3 Å off the site. At a charge of −1, it has 1 Cu at 2.34 Å and 1 W at 2.44 Å, where S had 1 W at 2.23 Å and 2 Cu at 2.30 Å (of which 1 Cu is now 3.03 Å away), and lies 0.5 Å off the site.", "These energies put the crystal 39 meV per atom above its competing phases of other formulas, so it is taken as level with them, which narrows the chemical potentials' range or fixes them.", "At a charge of 0 the defect can capture a hole from the valence-band top, which frees 1.34 eV. The atoms then move, by 3.3 amu^½ Å in mass-weighted distance, and give 0.21 eV to phonons, so the emission peaks at 1.13 eV. By the forces that set off that motion, the phonons' mean energy is 30 meV, and so the Huang–Rhys factor is 7.1. That makes the band 0.19 eV wide at half its height in the cold, and 0.26 eV at 300 K. The two states' parabolas cross 1.5 eV up, which is the classical barrier to capture without light. Any error in HSE06's gap passes into these energies. Stiff modes rule the phonons' mean energy, so the Huang–Rhys factor is a lower bound. In our tests in GaN, this method's emission peaks were 0.15 to 0.9 eV too low.", "The level (0/−1) lies inside r²SCAN's own conduction band, and would leave the gap if it moved with that edge to HSE06's. The level (0/−1) lies so near the conduction-band bottom that the charge −1 may not be stable. Only the nearest neighbours are listed, so longer bonds may be left out."], "on_the_method": {"known_error": "Twenty donors' levels were 0.15 eV from measured ones on average, but the seven deeper than 0.1 eV were 0.4 off and the worst 1.4; formation energies were 0.5 eV off for Schottky and Frenkel pairs, nearly all in halides, and a like calculation of neutral oxygen vacancies was 0.8 eV off."}}, "run_times": {"this_property": ["Our DFT code, r²SCAN single point, 2 runs (7 atoms): 7 s (75 k-points) and 10 s (245 k-points) on 4 vCPUs (AMD EPYC).", "Our DFT code, r²SCAN single point with band energies, 3 runs (7 atoms, 75 k-points): from 9 s (bands at 12 k-points) to 14 s (bands at 63 k-points) on 4 vCPUs (AMD EPYC), summing to 34 s.", "Our DFT code, HSE06 single point with band energies (7 atoms, 75 k-points, bands at 5 k-points): 45 s on 16 vCPUs (AMD EPYC).", "Our DFT code, r²SCAN single point with band energies (7 atoms, 147 k-points, bands at 4 k-points): 9 s on 4 vCPUs (AMD EPYC).", "Our DFT code, r²SCAN DFPT Γ-point phonons, permittivity and Born charges with their ground state (7 atoms, 5×5×5 k-mesh, further k-points of its own for the field's response): 22 s on 16 vCPUs (AMD EPYC).", "pydefect, finite-size charge corrections, 12 runs: 2 to 3 s each on 4 vCPUs (AMD EPYC), summing to 25 s.", "Its runs, timed or not, include those on the perfect crystal, and any on an element, but not those behind its hull of competing phases."]}}